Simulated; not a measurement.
{"formula": "Au4In2Si", "space_group": "P2_1/m", "property": "electric field gradients and quadrupole couplings", "method": {"name": "r²SCAN", "program": "dft", "known_error": "These runs use's own PAW data, which differ from the ground state's."}, "notes": ["The gradients are for atoms at rest. Vzz is the tensor's principal value of largest size. A coupling is the size of eQVzz/h, for the isotope's tabulated quadrupole moment Q (Stone, IAEA, INDC(NDS)-0833, 2021). A site's number counts its element's sites in the structure's order.", "Spin–orbit coupling is left out, which can move the gradients at and beside Au and In. In our tests it moved some heavy elements' by next to nothing, and Bi's in Bi₂Se₃ by over half."], "caution": "Some of these results are doubtful; see the notes after them.", "structure": {"cell": {"a": 5.53, "b": 6.636, "c": 8.221, "beta": 105.85}, "sites": [["Au", "2e", 0.1805, 0.25, 0.1463], ["Au", "2e", 0.7886, 0.25, 0.5753], ["Au", "4f", 0.2031, 0.0407, 0.8331], ["In", "2e", 0.2566, 0.25, 0.5023], ["In", "2e", 0.6882, 0.25, 0.8886], ["Si", "2e", 0.626, 0.25, 0.2699]], "relaxed_in": "r²SCAN", "starting_structure": "a calculated one from the Alexandria database"}, "values": {"sites": {"Au1": {"Vzz_1e21_V_per_m2": 10.1, "asymmetry": 0.99, "isotope": "197Au", "quadrupole_coupling_size_MHz": 134, "highest_NQR_line_MHz": 77.2}, "Au2": {"Vzz_1e21_V_per_m2": 24.6, "asymmetry": 0.25, "Vzz_axis": "along b", "isotope": "197Au", "quadrupole_coupling_size_MHz": 325, "highest_NQR_line_MHz": 164}, "Au3": {"Vzz_1e21_V_per_m2": -19.4, "asymmetry": 0.2, "Vzz_axis": "at 21° to its shortest bond (to Si)", "isotope": "197Au", "quadrupole_coupling_size_MHz": 256, "highest_NQR_line_MHz": 129}, "In1": {"Vzz_1e21_V_per_m2": 17.3, "asymmetry": 0.67, "isotope": "115In", "quadrupole_coupling_size_MHz": 323, "highest_NQR_line_MHz": 51.9}, "In2": {"Vzz_1e21_V_per_m2": 10.0, "asymmetry": 0.53, "isotope": "115In", "quadrupole_coupling_size_MHz": 187, "highest_NQR_line_MHz": 30.4}, "Si": {"Vzz_1e21_V_per_m2": 2.02, "asymmetry": 0.24}}}, "ground_state": {"method": "r²SCAN", "program": "dft", "energy_above_hull_meV_per_atom": 78, "magnetic_order": "none"}, "notes_on_the_results": {"notes": ["By Löwdin's projections in the DFT code, Au1's d orbitals hold 9.65 electrons, and dxy + dx²−y² − (dxz + dyz)/2 − dz² is −0.09, with z along the axis of Vzz; Au2's d orbitals hold 9.64 electrons, and dxy + dx²−y² − (dxz + dyz)/2 − dz² is −0.12, with z along the axis of Vzz; Au3's d orbitals hold 9.65 electrons, and dxy + dx²−y² − (dxz + dyz)/2 − dz² is +0.09, with z along the axis of Vzz. These counts move charge from anions to cations, so they compare only between sites with like neighbours, and to about 0.03 electron. A positive imbalance makes Vzz more positive, but uneven p orbitals, which aren't counted, often outweigh it.", "The gradient at Au1, Au2 and Au3 is less sure than the known error says. Those of linear gold(I) were 11 to 38% too small, and those of square-planar gold(III) up to 1.9 mm/s off, most of all where the measured one is near zero.", "At In1, In2 and Si, a coarser mesh of k-points may change the gradient by up to a quarter, or by 0.04 × 10²¹ V/m² where it is small.", "Where the asymmetry is near 1, Vzz's sign and axis say little."]}, "run_times": {"this_property": ["r²SCAN single point with electric field gradients (14 atoms, 648 k-points): 64 s on 16 vCPUs (Intel Xeon).", "r²SCAN single point with electric field gradients on a coarser k-mesh as a check (14 atoms, 320 k-points): 48 s on 4 vCPUs (Intel Xeon).", "r²SCAN single point (14 atoms, 320 k-points): 16 s on 16 vCPUs (AMD EPYC).", "Together these used 25 vCPU-minutes."]}}